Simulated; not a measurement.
{"formula": "Sb3AsTe6", "space_group": "P2_1/m", "property": "surface energy and band edges", "of": {"face": "(1 0 -2)", "termination": "Te, with Te at 0.20 Å and Te at 0.29 Å beneath it as cut"}, "method": {"name": "r²SCAN+rVV10 on a slab, with HSE06 for the band edges that are marked so", "program": "dft", "known_error": "In our tests on ten faces, ionisation energies were on average 0.4 eV off in HSE06 and 0.8 in r²SCAN, and up to 1.1 and 1.7 too low (MgO), and seven faces' affinities 0.3 and 0.4 eV off on average, and up to 0.9 and 1.2; the surface energy is untested."}, "notes": ["Layers, chains or molecules can stay where the learned potential left them, with forces under the limit, so the outer atoms' moves are unsure.", "The cut breaks 1.9 Sb–Te (3.34 Å) bonds per nm², for the two new faces together.", "The slab is bare and stoichiometric. A learned potential (PET-OMat) chose its cut and starting positions, from which r²SCAN+rVV10 relaxed it, with its middle held. A reconstruction may have been missed.", "The values leave out spin–orbit coupling.", "The remaining notes are on the crystal's structure and ground state.", "Without spin–orbit coupling, a narrow gap in r²SCAN+rVV10 of a compound of Sb, Te, Hg or Tl can be too wide as well as too narrow."], "caution": "The crystal's structure or ground state is in some doubt; see the notes after the results.", "structure": {"cell": {"a": 13.157, "b": 4.196, "c": 13.163, "beta": 112.34}, "sites": [["Sb", "2e", 0.0626, 0.25, 0.3101], ["Sb", "2e", 0.4157, 0.25, 0.8566], ["Sb", "2e", 0.6474, 0.25, 0.5666], ["As", "2e", 0.8007, 0.25, 0.0378], ["Te", "2e", 0.0518, 0.25, 0.9119], ["Te", "2e", 0.249, 0.25, 0.2529], ["Te", "2e", 0.399, 0.25, 0.0683], ["Te", "2e", 0.4418, 0.25, 0.6136], ["Te", "2e", 0.768, 0.25, 0.2225], ["Te", "2e", 0.8678, 0.25, 0.5258]], "relaxed_in": "r²SCAN+rVV10", "starting_structure": "a calculated one from the Alexandria database", "slab": {"atoms": 60, "thickness_A": 19.6, "surface_cell": {"a": 4.2, "b": 24.54, "gamma": 90.0}}}, "values": {"surface_energy_J_per_m2": 0.18, "ionisation_energy_eV": 4.69, "electron_affinity_eV": 4.51, "ionisation_energy_hse06_eV": 4.77, "electron_affinity_hse06_eV": 4.41, "gap_at_face_eV": 0.17, "tensile_surface_stress_averaged_over_directions_N_per_m": 0.1, "outer_atoms_move_out_from_slab_middle_A": {"Te": 0.33}}, "ground_state": {"method": "r²SCAN+rVV10", "program": "dft", "energy_above_hull_meV_per_atom": 42, "magnetic_order": "none"}, "notes_on_the_results": {"notes": ["The remaining notes are on the crystal's structure and ground state.", "The ground state's band edges weren't searched for again with spin–orbit coupling, so its gap with that may be too wide."]}, "run_times": {"this_property": ["The learned potential PET-OMat, first guess at the structure, which DFT may not use (20 atoms): 10 s on 4 vCPUs (AMD EPYC).", "The learned potential PET-OMat, screening and relaxations of candidate slabs, 3 runs (at most 128 atoms): from 70 s (1 face) to 9.1 min (14 faces) on 16 vCPUs, summing to 12 min.", "r²SCAN+rVV10 relaxation in a fixed cell (40 atoms, 6 k-points, cell with vacuum, 8 steps): 36 s on 16 vCPUs (AMD EPYC).", "r²SCAN+rVV10 relaxation in a fixed cell (20 atoms, 12 k-points, cell with vacuum, 6 steps): 1.7 min on 4 vCPUs (AMD EPYC 9R45).", "r²SCAN+rVV10 single point, 4 runs: from 32 s (20 atoms, 84 k-points) to 2.0 min (20 atoms, 21 k-points, cell with vacuum) on 4 vCPUs, summing to 4.5 min.", "r²SCAN+rVV10 relaxation in a fixed cell, 6 runs (cell with vacuum): from 31 s (20 atoms, 12 k-points, 7 steps) to 2.1 min (40 atoms, 12 k-points, 9 steps) on 16 vCPUs (AMD EPYC), summing to 7.3 min.", "r²SCAN+rVV10 single point, 10 runs: from 15 s (20 atoms, 14 k-points, cell with vacuum) to 74 s (60 atoms, 14 k-points, cell with vacuum) on 16 vCPUs (AMD EPYC), summing to 6.2 min.", "r²SCAN+rVV10 single point, 3 runs (20 atoms, 8 k-points, cell with vacuum): 33 to 39 s each on 4 vCPUs (AMD EPYC), summing to 1.8 min.", "r²SCAN+rVV10 single point with band energies, 5 runs: from 13 s (20 atoms, 36 k-points, bands at 1 k-point) to 2.0 min (60 atoms, 14 k-points, bands at 15 k-points, cell with vacuum) on 16 vCPUs (AMD EPYC), summing to 6.7 min.", "HSE06 single point with band energies, 3 runs (20 atoms, 18 k-points): from 46 s (bands at 3 k-points) to 67 s (bands at 11 k-points) on 32 vCPUs (AMD EPYC), summing to 3.0 min.", "HSE06 single point, 4 runs (cell with vacuum): from 82 s (20 atoms, 8 k-points) to 3.2 min (40 atoms, 4 k-points) on 16 vCPUs (AMD EPYC), summing to 7.8 min.", "Together these used 13 vCPU-hours.", "These runs were for 4 cuts of its faces together."]}}